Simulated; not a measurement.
{"formula": "CsAsTeO6", "space_group": "P312", "property": "orbital make-up of the electronic states", "method": {"name": "r²SCAN, with Löwdin's projections of the states", "program": "our DFT code", "known_error": "In our tests on 61 crystals, our DFT code and VASP agreed within 0.05 eV on a centre and 1 point on a share nine times in ten, but another choice of orbitals often changes a share by 10 to 60% of itself, and typically moves a centre by 0.1 eV, or by 0.3 for an early metal's d and 0.7 for a metal's p."}, "notes": ["Our DFT code projects the states on free atoms' orbitals, made orthogonal by Löwdin's method, and our own script averages over energy, so counts and shares are approximate.", "A shell's centre is the mean energy of the middle 80% of its filled states, over all its element's atoms, and its marks are the means around their 10% and 90% points. Its count includes its share of the bonds, so a formally empty shell has one too.", "What a shell has below the lowest energy that is counted, as in the 2s bands of N, O and F, is left out, so its count can be short.", "Energies are from the valence-band top, and states are counted down to −12 eV, or −17 for Cs 5p, As 4s and Te 5s. A shell may have gaps between its marks, so its centre is a mean and needn't be a level. Weight in a distant band can pull a mark far out, and the centre too.", "The shares of the highest filled and the lowest empty state are means over any states that are degenerate with them. Those within 0.3 eV can differ, since a flatter band nearby can outweigh that state.", "The rest of the states lies in shells that aren't named, such as most elements' outer s, or in no orbital, as between the atoms. Most metals' empty p shells aren't projected on, so their neighbours' counts and shares take in part of that weight.", "The empty d shell of Cs isn't projected on, so the other atoms' shares take in part of that weight.", "These states are calculated without spin–orbit coupling, which would split Cs 5p and Te 5p.", "The remaining notes are on the crystal's structure and ground state.", "The gap in r²SCAN is typically 20 to 30% too narrow, by our tests."], "structure": {"cell": {"a": 5.029, "c": 6.883}, "sites": [["Cs", "1a", 0, 0, 0], ["As", "1d", "1/3", "2/3", 0.5], ["Te", "1f", "2/3", "1/3", 0.5], ["O", "6l", 0.0131, 0.3902, 0.6551]], "relaxed_in": "r²SCAN", "starting_structure": "a calculated one from the Alexandria database"}, "values": {"filled_shells": {"Cs 5p": {"electrons_per_atom": 6.0, "centre_eV": -5.1, "lower_mark_eV": -5.5, "upper_mark_eV": -3.9}, "As 4s": {"electrons_per_atom": 0.7, "centre_eV": -9.05, "lower_mark_eV": -11.0, "upper_mark_eV": -7.0}, "As 4p": {"electrons_per_atom": 1.2, "centre_eV": -4.77, "lower_mark_eV": -6.4, "upper_mark_eV": -3.2}, "Te 5s": {"electrons_per_atom": 0.8, "centre_eV": -9.24, "lower_mark_eV": -11.0, "upper_mark_eV": -7.0}, "Te 5p": {"electrons_per_atom": 1.3, "centre_eV": -4.78, "lower_mark_eV": -6.4, "upper_mark_eV": -2.8}, "O 2p": {"electrons_per_atom": 5.0, "centre_eV": -1.94, "lower_mark_eV": -5.9, "upper_mark_eV": -0.2}}, "shares_within_0.3_eV_of_the_valence_band_top_percent": {"O 2p": 97, "the rest": 2}, "shares_within_0.3_eV_of_the_conduction_band_bottom_percent": {"O 2p": 38, "Te 5s": 22, "As 4s": 10, "the rest": 30}, "shares_of_the_highest_filled_state_percent": {"O 2p": 95, "the rest": 5}, "shares_of_the_lowest_empty_state_percent": {"O 2p": 34, "Te 5s": 20, "As 4s": 10, "the rest": 37}}, "ground_state": {"method": "r²SCAN", "program": "our DFT code", "energy_above_hull_meV_per_atom": 0, "magnetic_order": "none"}, "notes_on_the_results": {"notes": ["The highest energy at which Cs 5p holds most of the states is −5.02 eV, with no empty range between that and the next filled states."]}, "run_times": {"this_property": ["Our DFT code, r²SCAN single point with density of states (9 atoms, 144 k-points, 1,352-point k-mesh for the density of states): 11 s on 16 vCPUs (AMD EPYC)."]}}